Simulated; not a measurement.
{"formula": "Fe2TcCl8", "space_group": "C2/m", "property": "magnetic ground state among collinear orders", "method": {"name": "r²SCAN+U+rVV10 (U = 2.5 eV on Fe)", "program": "dft", "known_error": "On oxides and halides with a U in our tests, it told rightly whether a magnet has a net moment or is an antiferromagnet in 158 of 184, missed measured ordered moments by 0.3 μB on average, and gave an order to 10 of 11 that really have none. Its competing phases and elements may have used any of our builds. Put on one zero, their energies agreed within 0.13 meV per atom in nine of ten, but about one magnetic run in fifty ended in another state."}, "notes": ["The moments are spins alone, and a site's is that within a sphere whose radius is about 0.4 of its atom's shortest bond. That holds only a third to three quarters of a 4d or 5d ion's spin.", "A label such as Cl2 counts that element's sites, in the structure's order."], "caution": "Some of these results are doubtful; see the notes after them.", "structure": {"cell": {"a": 13.226, "b": 6.961, "c": 5.985, "beta": 90.97}, "sites": [["Fe", "4i", 0.1651, 0, 0.4205], ["Tc", "2a", 0, 0, 0], ["Cl", "4i", 0.1564, 0, 0.8116], ["Cl", "4i", 0.3239, 0, 0.3254], ["Cl", "8j", 0.0644, 0.2413, 0.2423]], "relaxed_in": "r²SCAN+U+rVV10 (U = 2.5 eV on Fe)", "starting_structure": "a calculated one from the Alexandria database"}, "values": {"magnetic_order": "antiferromagnetic", "kind_of_order_is_decided_in_this_method": true, "net_moment_μB_per_formula_unit": 0.0, "site_moments_μB": {"Fe": [3.46, -3.46], "Tc": [2.0, -2.0], "Cl2": [0.08, -0.08], "Cl3": [0.07, -0.07]}, "list_of_orders": [{"order": "the ground state's order (spins opposed in none of the Fe–Tc pairs at 3.31 Å, all at 4.14 Å and none of the Fe–Fe pairs at 4.23 Å)", "energy_meV_per_magnetic_atom": -22}, {"order": "spins opposed in none of the Fe–Tc pairs at 3.31 Å, all at 4.14 Å and half of the Fe–Fe pairs at 4.23 Å", "energy_meV_per_magnetic_atom": -21}, {"order": "spins opposed in none of the Fe–Tc pairs at 3.31 Å, all at 4.14 Å and all of the Fe–Fe pairs at 4.23 Å", "energy_meV_per_magnetic_atom": -19.6}, {"order": "spins opposed in all of the Fe–Tc pairs at 3.31 Å, all at 4.14 Å and half of the Fe–Fe pairs at 4.23 Å", "energy_meV_per_magnetic_atom": -0.7}, {"order": "Fe opposed to Tc (spins opposed in all of the Fe–Tc pairs at 3.31 Å, all at 4.14 Å and none of the Fe–Fe pairs at 4.23 Å)", "energy_meV_per_magnetic_atom": -0.7}, {"order": "parallel spins", "energy_meV_per_magnetic_atom": 0}]}, "ground_state": {"method": "r²SCAN+U+rVV10", "program": "dft", "energy_above_hull_meV_per_atom": 101}, "notes_on_the_results": {"notes": ["By their coarse meshes of k-points, the list's energies can be several meV off.", "The crystal's relaxation moved far from the starting structure.", "Spins are parallel out to 3.30 Å, and opposed in all of the Fe–Tc pairs at 4.13 Å and in none of the Fe–Fe pairs at 4.24 Å.", "This is the lowest state found from 19 collinear starts. The list's distances and energies, per Fe or Tc atom, are from rougher runs with fewer k-points, on the structure relaxed from parallel spins. With the two compared states relaxed and with the full k-points, this state lies 23 meV per Fe or Tc atom below parallel spins. The list leaves out further states, from −1.4 up.", "The electrons with a U may settle in several states, and this is the lowest that a search found in this cell.", "The crystal has moments on Tc, which has no U, and in our tests on such compounds the gap in r²SCAN+U+rVV10 was typically a third of HSE06's."]}}